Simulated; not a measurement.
{"formula": "C18H8BrClF2O3", "space_group": "P-1", "property": "orbital make-up of the electronic states", "method": {"name": "r²SCAN+rVV10, with Löwdin's projections of the states", "program": "our DFT code", "known_error": "In our tests on 61 crystals, our DFT code and VASP agreed within 0.05 eV on a centre and 1 point on a share nine times in ten, but another choice of orbitals often changes a share by 10 to 60% of itself, and typically moves a centre by 0.1 eV, or by 0.3 for an early metal's d and 0.7 for a metal's p."}, "notes": ["Our DFT code projects the states on free atoms' orbitals, made orthogonal by Löwdin's method, and our own script averages over energy, so counts and shares are approximate.", "A shell's centre is the mean energy of the middle 80% of its filled states, over all its element's atoms, and its marks are the means around their 10% and 90% points. Its count includes its share of the bonds, so a formally empty shell has one too.", "What a shell has below the lowest energy that is counted, as in the 2s bands of N, O and F, is left out, so its count can be short.", "Energies are from the valence-band top, and states are counted down to −12 eV. A shell may have gaps between its marks, so its centre is a mean and needn't be a level. Weight in a distant band can pull a mark far out, and the centre too.", "The shares of the highest filled and the lowest empty state are means over any states that are degenerate with them. Those within 0.3 eV can differ, since a flatter band nearby can outweigh that state.", "The rest of the states lies in shells that aren't named, such as most elements' outer s, or in no orbital, as between the atoms.", "These states are calculated without spin–orbit coupling, which would split Br 4p.", "The remaining notes are on the crystal's structure and ground state.", "In a crystal of molecules, the gap in r²SCAN+rVV10 was typically 35 to 45% narrower than by G₀W₀ in our tests."], "structure": {"cell": {"a": 8.047, "b": 8.668, "c": 11.847, "alpha": 81.12, "beta": 80.05, "gamma": 68.6}, "sites": [["C", "2i", 0.0241, 0.2633, 0.0154], ["C", "2i", 0.0391, 0.7538, 0.8646], ["C", "2i", 0.0443, 0.2907, 0.2148], ["C", "2i", 0.0636, 0.7723, 0.0652], ["C", "2i", 0.0586, 0.2423, 0.5666], ["C", "2i", 0.1716, 0.3186, 0.9796], ["C", "2i", 0.1797, 0.8188, 0.8284], ["C", "2i", 0.1863, 0.9795, 0.6329], ["C", "2i", 0.1865, 0.345, 0.1775], ["C", "2i", 0.2023, 0.8304, 0.0279], ["C", "2i", 0.2467, 0.8342, 0.7038], ["C", "2i", 0.2558, -0.0011, 0.519], ["C", "2i", 0.2511, 0.3582, 0.0592], ["C", "2i", 0.2589, 0.8619, 0.9087], ["C", "2i", 0.3818, 0.7043, 0.6482], ["C", "2i", 0.3901, 0.8728, 0.4651], ["C", "2i", 0.3942, 0.9432, 0.8736], ["C", "2i", 0.4526, 0.7217, 0.5333], ["H", "2i", -0.0039, 0.2794, 0.3057], ["H", "2i", 0.0193, 0.7549, 0.1563], ["H", "2i", 0.2188, 0.3316, 0.8884], ["H", "2i", 0.2501, 0.3775, 0.2393], ["H", "2i", 0.3628, 0.4028, 0.0308], ["H", "2i", 0.446, 0.8894, 0.3761], ["H", "2i", 0.4754, 0.9375, 0.941], ["H", "2i", 0.4413, 0.3828, 0.5037], ["O", "2i", 0.0604, 0.1289, 0.6632], ["O", "2i", 0.1745, 0.1625, 0.4759], ["O", "2i", 0.4171, 0.0161, 0.7792], ["Br", "2i", 0.4767, 0.4945, 0.7348], ["Cl", "2i", 0.3065, 0.8722, 0.1308], ["F", "2i", 0.1083, 0.6859, 0.4623], ["F", "2i", 0.1066, 0.3656, 0.5907]], "relaxed_in": "r²SCAN+rVV10", "starting_structure": "a measured one from the Crystallography Open Database"}, "values": {"filled_shells": {"C 2p": {"electrons_per_atom": 2.6, "centre_eV": -5.07, "lower_mark_eV": -9.8, "upper_mark_eV": -0.9}, "H 1s": {"electrons_per_atom": 0.7, "centre_eV": -5.81, "lower_mark_eV": -9.8, "upper_mark_eV": -2.8}, "O 2p": {"electrons_per_atom": 4.3, "centre_eV": -4.86, "lower_mark_eV": -9.5, "upper_mark_eV": -0.9}, "Br 4p": {"electrons_per_atom": 5.0, "centre_eV": -2.35, "lower_mark_eV": -5.3, "upper_mark_eV": -0.9}, "Cl 3p": {"electrons_per_atom": 5.0, "centre_eV": -3.25, "lower_mark_eV": -6.5, "upper_mark_eV": -1.3}, "F 2p": {"electrons_per_atom": 5.1, "centre_eV": -6.18, "lower_mark_eV": -9.7, "upper_mark_eV": -4.4}}, "shares_within_0.3_eV_of_the_valence_band_top_percent": {"C 2p": 70, "O 2p": 16, "Br 4p": 8, "Cl 3p": 4, "H 1s": 1, "F 2p": 1, "the rest": 1}, "shares_within_0.3_eV_of_the_conduction_band_bottom_percent": {"C 2p": 79, "O 2p": 16, "the rest": 4}, "shares_of_the_highest_filled_state_percent": {"C 2p": 84, "O 2p": 8, "Cl 3p": 4, "Br 4p": 2, "the rest": 1}, "shares_of_the_lowest_empty_state_percent": {"C 2p": 79, "O 2p": 17, "the rest": 4}}, "ground_state": {"method": "r²SCAN+rVV10", "program": "our DFT code", "energy_above_hull_meV_per_atom": 296, "magnetic_order": "none"}, "run_times": {"this_property": ["Our DFT code, r²SCAN+rVV10 single point with density of states (66 atoms, 36 k-points, 280-point k-mesh for the density of states): 6.5 min on 16 vCPUs (Intel Xeon)."]}}